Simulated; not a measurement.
{"formula": "Ba3HfTa4O15", "space_group": "Pc", "property": "Bader charges", "method": {"name": "r²SCAN, with Bader's analysis of the density", "program": "our DFT code", "known_error": "In our tests on over 100 crystals, our DFT code's and VASP's mean charges of an element differed by 0.01 e in the median, and by about 0.3 e at most, in perchlorates, where our DFT code's match a calculation with all the electrons."}, "notes": ["Sites are numbered by element in the order of the structure's list, and are given only where an element's atoms differ by 0.05 e or more.", "A Bader charge is not an oxidation state: in a salt it's usually smaller, and in an alloy it also counts how the atoms share the space.", "Our own script averages the atoms' charges, and gives any maximum of the density on a bond between two like atoms of a non-metal or metalloid to those atoms.", "The values leave out spin–orbit coupling.", "The remaining notes are on the crystal's structure and ground state.", "The gap in r²SCAN is typically 20 to 30% too narrow, by our tests."], "structure": {"cell": {"a": 3.995, "b": 12.711, "c": 12.732, "beta": 89.94}, "sites": [["Ba", "2a", 0, 0.0658, 0], ["Ba", "2a", -0.0047, 0.4364, 0.317], ["Ba", "2a", 0.004, 0.249, 0.6614], ["Hf", "2a", 0.5069, 0.174, 0.4455], ["Ta", "2a", 0.4778, 0.251, 0.165], ["Ta", "2a", 0.4971, 0.4623, 0.5845], ["Ta", "2a", 0.5009, 0.0375, 0.7406], ["Ta", "2a", 0.4986, 0.3225, 0.8779], ["O", "2a", 0.007, 0.1627, 0.4649], ["O", "2a", 0.0076, 0.4601, 0.5927], ["O", "2a", 0.0078, 0.3319, 0.8713], ["O", "2a", 0.007, 0.0458, 0.7462], ["O", "2a", 0.005, 0.2482, 0.1611], ["O", "2a", 0.5085, 0.3215, 0.5287], ["O", "2a", 0.507, 0.4675, 0.9477], ["O", "2a", 0.5086, 0.3976, 0.7362], ["O", "2a", 0.5061, 0.022, 0.3843], ["O", "2a", 0.5071, 0.1063, 0.6034], ["O", "2a", 0.5071, 0.1877, 0.8036], ["O", "2a", 0.5095, 0.4044, 0.1642], ["O", "2a", 0.5094, 0.095, 0.1651], ["O", "2a", 0.5098, 0.243, 0.0074], ["O", "2a", 0.508, 0.2668, 0.3162]], "relaxed_in": "r²SCAN", "starting_structure": "a calculated one from the Materials Project"}, "values": {"mean_charges_e": {"Ba": 1.63, "Hf": 2.72, "Ta": 3.04, "O": -1.32}, "charges_of_unlike_sites_e": {"Ba1": 1.66, "Ba2": 1.66, "Ba3": 1.57, "O1": -1.37, "O2": -1.3, "O3": -1.3, "O4": -1.3, "O5": -1.26, "O6": -1.33, "O7": -1.32, "O8": -1.35, "O9": -1.36, "O10": -1.34, "O11": -1.32, "O12": -1.31, "O13": -1.31, "O14": -1.3, "O15": -1.33}, "mean_basin_volumes_Å3": {"Ba": 22.6, "Hf": 10.0, "Ta": 9.0, "O": 14.0}}, "ground_state": {"method": "r²SCAN", "program": "our DFT code", "energy_above_hull_meV_per_atom": 5, "magnetic_order": "none"}, "run_times": {"this_property": ["Our DFT code, r²SCAN single point with Bader charges (46 atoms, 84 k-points): 64 s on 16 vCPUs (AMD EPYC)."]}}